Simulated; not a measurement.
{"formula": "Sb2S3", "space_group": "C2/m", "property": "relaxed structure and formation energy", "method": {"name": "r²SCAN+rVV10", "program": "dft", "known_error": "On crystals of molecules or chains in our tests, it missed measured formation enthalpies by 0.07 eV per atom and volumes by 3% on average. Its competing phases and elements may have used any of our builds. Put on one zero, their energies agreed within 0.13 meV per atom in nine of ten, but about one magnetic run in fifty ended in another state."}, "notes": ["DFT took every step of the relaxation. No distortion of lower symmetry was looked for, except any that an order of spins or orbitals brings, so the crystal may be unstable against one.", "The values with spin–orbit coupling rest on a further run, with no atom moved. All the others leave it out.", "The hull is built from a list of measured and predicted phases of these elements, in the same method. Most of those were relaxed by a learned potential and then loosely by DFT, which in a few left the potential's cell as it was.", "A label such as Sb1 counts that element's sites, in the structure's order.", "The formation energy is relative to rhombohedral Sb and orthorhombic S₈.", "The gap in r²SCAN+rVV10 is typically 20 to 30% too narrow, by our tests."], "caution": "Some of these results are doubtful; see the notes after them.", "values": {"formation_energy_eV_per_atom": -0.269, "energy_above_hull_meV_per_atom": 50, "cohesive_energy_eV_per_atom": 3.23, "band_gap_eV": 1.23, "gap_is_direct": true, "least_direct_gap_eV": 1.23, "density_g_per_cm3": 3.9, "volume_Å3_per_atom": 28.9, "magnetic_order": "none", "formation_energy_with_spin_orbit_eV_per_atom": -0.259, "band_gap_with_spin_orbit_eV": 1.19, "least_direct_gap_with_spin_orbit_eV": 1.19, "dimensions_of_bonding": 1, "is_polar": false, "nearest_neighbours_Å": {"Sb–S": 2.44}, "neighbours": {"Sb1": "5 S (1 at 2.44, 2 at 2.68 and 2 at 2.81 Å) [SbS₅ square pyramid]", "Sb2": "6 S (3 at 2.52 to 2.54 and 3 at 3.13 to 3.24 Å) [SbS₃ trigonal pyramid]", "S1": "3 Sb (2 at 2.52 and 1 at 3.13 Å, the nearest two 98° apart)", "S2": "5 Sb (1 at 2.44, 2 at 2.81 and 2 at 3.24 Å)", "S3": "3 Sb (1 at 2.54 and 2 at 2.68 Å)"}, "shortest_distances_of_other_pairs_Å": {"Sb–Sb": 3.5}, "lowest_mixture_of_other_formulas": [{"formula": "Sb4S5", "space_group": "P2_1/m", "share_of_atoms": 0.6, "formation_energy_eV_per_atom": -0.246, "structure_is_by_analogy": true}, {"formula": "SbS2", "space_group": "C2/m", "share_of_atoms": 0.4, "formation_energy_eV_per_atom": -0.259, "structure_is_by_analogy": true}], "energy_above_that_mixture_meV_per_atom": -17, "lower_form_from_a_second_start": {"space_group": "C2/m", "cell": {"a": 16.155, "b": 3.8, "c": 9.053, "beta": 69.8}, "sites": [["Sb", "4i", 0.1138, 0, 0.5549], ["Sb", "4i", 0.1738, -0.5, 0.9151], ["S", "4i", 0.1665, 0, 1.1292], ["S", "4i", 0.2696, -0.5, 0.3228], ["S", "4i", 0.5252, 0, 0.7163]]}}, "measured": ["Measured on Sb2S3 (Pnma): band gap 1.7 eV (0 K).", "Measured on Sb2S3 (stibnite, Pnma): band gap 1.72 eV.", "Measured on Sb2S3 (Pnma): band gap 1.78 eV (direct).", "Measured on Sb2S3 (Pnma): cohesive energy 3.12 eV per atom (heats of formation).", "Measured on Sb2S3 (stibnite, Pnma): density 4.63 g/cm³ (specific gravity of mineral).", "Measured on Sb2S3 (orthorhombic, Pnma): density 4.6 g/cm³.", "Measured on Sb2S3 (orthorhombic, Pnma): density 4.64 g/cm³.", "Measured on Sb2S3 (amorphous, orange): formation enthalpy -36 kcal/mol (298 K).", "Measured on Sb2S3 (amorphous): formation enthalpy -147.3 kJ/mol (298 K, orange).", "Measured on Sb2S3 (amorphous, orange): formation enthalpy -36 kcal/mol, or -0.312 eV/atom (298 K).", "Measured on Sb2S3 (Pnma): smallest direct gap 1.72 eV (single crystal, optical absorption).", "Measured on Sb2S3 (Pnma): smallest direct gap 1.72 eV (single crystal, direct, optical absorption).", "Measured on Sb2S3 (Pnma): volume 24.22 Å³/atom (128 K, diffraction).", "Measured on Sb2S3 (Pnma): volume 24.38 Å³/atom (293 K, diffraction).", "Measured on Sb2S3 (Pnma): volume 24.36 Å³/atom (diffraction)."], "structure": {"cell": {"a": 13.762, "b": 3.805, "c": 11.176, "beta": 80.95}, "sites": [["Sb", "4i", 0.1284, 0, 0.4894], ["Sb", "4i", 0.2847, 0, 0.8319], ["S", "4i", 0.1342, 0, 1.0729], ["S", "4i", 0.2925, 0, 0.3682], ["S", "4i", 0.4263, 0, 0.6556]], "relaxed_in": "r²SCAN+rVV10", "before_relaxation": {"source": "a guess, made by putting other elements into a known structure and scaling its cell", "space_group": "C2/m", "cell": {"a": 14.315, "b": 4.009, "c": 9.872, "beta": 95.06}, "sites": [["Sb", "4i", 0.1129, 0, 0.4404], ["Sb", "4i", 0.299, 0, 0.8592], ["S", "4i", 0.1253, 0, 0.9637], ["S", "4i", 0.278, 0, 0.3406], ["S", "4i", 0.4711, 0, 0.7116]]}}, "notes_on_the_results": {"notes": ["The crystal's relaxation moved far from the starting structure.", "Through its 5 S, Sb1 shares edges with 7 Sb, and corners with 2 Sb (Sb–S–Sb 171°). Through its 6 S, Sb2 shares edges with 7 Sb, and corners with 2 Sb (Sb–S–Sb 171°).", "The strongest bonds, judged by their lengths, form chains, and the shortest contact between those is Sb–S at 3.13 Å.", "Started from a learned potential's guess instead, DFT relaxes the crystal into another form, with space group C2/m and 26.08 Å³ per atom, which is 12 meV per atom lower.", "Neighbours in that form: Sb1 has 5 S (1 at 2.49, 2 at 2.52 and 2 at 3.27 Å) [SbS₃ trigonal pyramid; 1 more S at 3.65 Å]. Sb2 has 5 S (1 at 2.47, 2 at 2.69 and 2 at 2.78 Å). S1 has 3 Sb (1 at 2.47 and 2 at 2.69 Å). S2 has 5 Sb (1 at 2.49, 2 at 2.78 and 2 at 3.27 Å). S3 has 2 Sb at 2.52 Å (98° apart). The shortest Sb–Sb distance is 3.80 Å.", "In that form the strongest bonds, judged by their lengths, form chains, and the shortest contact between those is Sb–S at 3.27 Å.", "The other values and the later notes are of the crystal, and not of that form.", "The crystal lies 50 meV per atom above another structure of this formula, one from the Materials Project in space group Pnma. That structure has a formation energy of −0.319 eV per atom and 24.6 Å³ per atom, and is listed with 20 atoms in its primitive cell. On its own mesh of k-points, that structure's gap is 1.5 eV in r²SCAN+rVV10.", "No moments survive from a start with parallel spins.", "The band gap is direct, at the zone-boundary point k = (1, 0, 0). Here k is in the reciprocal axes of the conventional cell."]}, "run_times": {"relaxation_and_ground_state": ["The learned potential PET-MAD, first guess at the structure, which DFT may not use (10 atoms): 12 s on 4 vCPUs (AMD EPYC).", "r²SCAN+rVV10 single point, 3 runs (10 atoms): from 5 s (25 k-points) to 11 s (40 k-points, spin-polarised) on 4 vCPUs (AMD EPYC), summing to 24 s.", "r²SCAN+rVV10 relaxation, 6 runs (10 atoms): from 5 s (36 k-points, 2 steps) to 16 s (48 k-points, 21 steps) on 16 vCPUs (AMD EPYC), summing to 56 s.", "r²SCAN+rVV10 relaxation (10 atoms, 24 k-points, 8 steps): 11 s on 4 vCPUs (AMD EPYC).", "r²SCAN+rVV10 single point with band energies (10 atoms, 36 k-points, bands at 98 k-points): 6 s on 16 vCPUs (AMD EPYC).", "r²SCAN+rVV10 single point with band energies, 2 runs (10 atoms, 36 k-points): 9 s (bands at 15 k-points) and 13 s (bands at 31 k-points) on 4 vCPUs (AMD EPYC).", "r²SCAN+rVV10+SOC single point with band energies (10 atoms, 25 k-points, bands at 10 k-points): 8 s on 16 vCPUs (AMD EPYC).", "Together these used 23 vCPU-minutes."]}}